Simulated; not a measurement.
{"formula": "CaCo2Ga", "space_group": "R-3m", "property": "magnetic ground state among collinear orders", "method": {"name": "r²SCAN", "program": "dft", "known_error": "On metals of V to Ni other than oxides and halides in our tests, it told rightly whether a magnet has a net moment or is an antiferromagnet in 82 of 96, made strong magnets' net moments 14% too large on average, and gave moments to 13 of 22 that have no magnetic order. Its competing phases and elements may have used any of our builds. Put on one zero, their energies agreed within 0.13 meV per atom in nine of ten, but about one magnetic run in fifty ended in another state."}, "notes": ["The moments are spins alone, and a site's is that within a sphere whose radius is about 0.4 of its atom's shortest bond.", "r²SCAN puts the magnetic metals Cr, Fe and Co too low in energy beside many of their compounds, so one that has been made can seem unstable, most of all where that element is among its competing phases.", "Plain r²SCAN's moments in the antiferromagnetic metals that we tested were about right where the measured ones are large, but 1 to 2 μB too high where those are about 2 μB or less. Plain r²SCAN also gives moments, small or large, to many metals that have no magnetic order."], "caution": "Some of these results are doubtful; see the notes after them.", "structure": {"cell": {"a": 4.132, "c": 15.286}, "sites": [["Ca", "3a", 0, 0, 0], ["Co", "6c", 0, 0, 0.1794], ["Ga", "3b", 0, 0, 0.5]], "relaxed_in": "r²SCAN", "starting_structure": "a calculated one from the Alexandria database"}, "values": {"magnetic_order": "antiferromagnetic", "kind_of_order_is_decided_in_this_method": false, "net_moment_μB_per_formula_unit": 0.0, "site_moments_μB": {"Co": [1.65, -1.65], "Ga": [0.04, -0.04]}, "list_of_orders": [{"order": "the ground state's order (spins opposed in none of the Co–Co pairs at 2.41 Å and all at 5.30 Å)", "energy_meV_per_magnetic_atom": -1.6}, {"order": "parallel spins", "energy_meV_per_magnetic_atom": 0}, {"order": "spins opposed in 1/6 of the Co–Co pairs at 2.41 Å and 5/6 at 5.30 Å", "energy_meV_per_magnetic_atom": 67}, {"order": "spins opposed in 1/3 of the Co–Co pairs at 2.41 Å and 2/3 at 5.30 Å", "energy_meV_per_magnetic_atom": 141}, {"order": "spins opposed in all of the Co–Co pairs at 2.41 Å and none at 5.30 Å (0.5 μB on Co)", "energy_meV_per_magnetic_atom": 374}]}, "ground_state": {"method": "r²SCAN", "program": "dft", "energy_above_hull_meV_per_atom": 101}, "notes_on_the_results": {"notes": ["By their coarse meshes of k-points, the list's energies can be several meV off.", "The magnetic order is undecided, since the lowest states are too close to rank with confidence. One of them has a net moment of 2.7 μB per formula unit, and the values are for another. Spins are parallel out to 4.79 Å, and opposed in all of the Co–Co pairs at 5.28 Å and in all at 5.49 Å. The spins form alternating (001) layers, 5.1 Å apart.", "This is the lowest state found from ten collinear starts. The list's distances and energies, per Co, are from rougher runs with fewer k-points, on the structure relaxed from parallel spins. With the two compared states relaxed and with the full k-points, this state lies 3.6 meV per Co below parallel spins. The list leaves out further states, from +142 up."]}}